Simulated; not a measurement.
{"formula": "BaCd2As2", "space_group": "P-3m1", "property": "point defect", "of": {"defect": "Mn on Cd's site"}, "method": {"name": "HSE06 supercell at one k-point, with the atoms held where r²SCAN+rVV10 left them after a search in PBEsol, and corrected for its size", "program": "VASP 6.6.1, with our DFT code for the band gap and the permittivities, and pydefect 0.10.1 for the correction", "known_error": "Twelve levels of V to Ni in five semiconductors, none an oxide or halide, lay 0.2 eV too near the valence band on average and up to 0.75."}, "notes": ["Charges from +3 to −1 were calculated, in a supercell of 50 atoms whose images lie 11.0 Å apart. There, at one mean-value k-point, away from Γ, VASP relaxed 29 defect structures with PBEsol, and then, with r²SCAN+rVV10, the best at each charge that the defect held. A relaxation stops, often at its first step in the second functional, once it is predicted to gain under 4 meV more in the first or 8 meV in the second, and that gain is counted. One that runs out of steps may have up to 50 meV left. The size correction (after Kumagai and Oba) uses a static permittivity of 19 to 23 by axis.", "VASP then ran HSE06 on four of the defect's structures and on the perfect cell, with the atoms held. Those are the states that were stable in r²SCAN or might become so, with any other spin that lay lowest in PBEsol but that neither of the two could hold, and the hybrid hasn't tested any other charge. The valence-band top is the perfect cell's highest level, moved by r²SCAN's step from its k-point to the true top, and the gap of 1.0 eV is HSE06's by our DFT code.", "Where Mn has a partly filled d or f shell, its levels are less sure, since its structures and spins come from semilocal functionals, and a hybrid too can misplace such a shell.", "Only the nearest neighbours are listed, so longer bonds may be left out."], "caution": "The crystal's structure or ground state is in some doubt; see the notes after the results.", "values": {"host_band_gap_eV": 0.98, "stable_charges": [0], "transition_levels": []}, "structure": {"cell": {"a": 4.521, "c": 7.688}, "sites": [["Ba", "1a", 0, 0, 0], ["Cd", "2d", "1/3", "2/3", 0.3708], ["As", "2d", "1/3", "2/3", 0.7367]], "relaxed_in": "r²SCAN+rVV10", "starting_structure": "a calculated one from the Materials Project"}, "ground_state": {"method": "r²SCAN+rVV10", "program": "our DFT code", "energy_above_hull_meV_per_atom": 0, "magnetic_order": "none"}, "notes_on_the_results": {"notes": ["The defect is neutral at every Fermi level, with no level found in the gap. No positive state was found to be stable in the gap. No negative state was found to be stable in the gap.", "Counting from the valence-band top, the study from r²SCAN+rVV10's energies, in the same gap, has no level in the gap.", "At a charge of 0, with five unpaired electrons and 98% of the atoms' spin on one Mn, it has 4 As at 2.66 Å and 3 Cd at 3.22 Å, where Cd had 4 As at 2.74 to 2.81 Å and 3 Cd at 3.28 Å.", "In HSE06 some of the charge is in a band at a charge of +3, +1 and −1, so those are left out.", "The remaining notes are on the crystal's structure and ground state.", "Learned potentials relaxed some other structures of this formula and put them higher, and DFT didn't calculate them, so one may still be lower.", "At its size, the gap in r²SCAN+rVV10 is typically 20 to 40% too narrow, by our tests, and can be under half the real one."]}, "run_times": {"this_property": ["Our DFT code, r²SCAN single point, 2 runs (5 atoms): 4 s (75 k-points) and 6 s (320 k-points) on 4 vCPUs (AMD EPYC).", "Our DFT code, r²SCAN single point with band energies, 5 runs (5 atoms, 196 k-points): from 5 s (bands at 6 k-points) to 11 s (bands at 118 k-points) on 4 vCPUs (AMD EPYC), summing to 35 s.", "Our DFT code, HSE06 single point with band energies (5 atoms, 144 k-points, bands at 1 k-point): 22 s on 16 vCPUs (AMD EPYC).", "Our DFT code, r²SCAN single point with band energies (5 atoms, 196 k-points, bands at 4 k-points): 13 s on 4 vCPUs (Intel Xeon).", "Our DFT code, r²SCAN DFPT Γ-point phonons, permittivity and Born charges with their ground state (5 atoms, 320 k-points, 845-point k-mesh for the density and further k-points of its own for the field's response): 42 s on 16 vCPUs (AMD EPYC).", "pydefect, finite-size charge corrections, 33 runs: 2 to 3 s each on 4 vCPUs, summing to 78 s.", "Its runs, timed or not, include those on the perfect crystal, and the semilocal search for the defect's structures."]}}